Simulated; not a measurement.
{"formula": "CsCuPuCl6", "space_group": "C2", "property": "electric field gradients and quadrupole couplings", "method": {"name": "r²SCAN+U+rVV10 (U = 3 eV on Cu)", "program": "dft", "known_error": "In our tests on 74 crystals, none a known magnet or with a U, 83 quadrupole couplings lay typically 10% from the measured ones, but small ones can be far off, and in four salts with nearly degenerate d orbitals Fe's Mössbauer splittings were mostly 1.6 to 3 times too large."}, "notes": ["The gradients are for atoms at rest. Vzz is the tensor's principal value of largest size. A coupling is the size of eQVzz/h, for the isotope's tabulated quadrupole moment Q (Stone, IAEA, INDC(NDS)-0833, 2021). A site's number counts its element's sites in the structure's order.", "Spin–orbit coupling is left out, which can move the gradients at and beside Pu. In our tests it moved some heavy elements' by next to nothing, and Bi's in Bi₂Se₃ by over half.", "The gradients are those of the magnetic state, whose order, uneven filling of the orbitals or slight distortion can give a site a gradient or an asymmetry that the structure's symmetry forbids. Where it makes a site's atoms differ, the largest is given. An NQR line leaves out the hyperfine field of that order, which would split it.", "The remaining notes are on the crystal's structure and ground state.", "A partly filled 5f shell has several states in r²SCAN, and a calculation can end in one that is up to 0.1 eV per atom above the lowest, with another gap and another ranking of the magnetic orders.", "r²SCAN puts the filled 5f levels of plutonium too high and the empty ones too low, so the real gap may be much wider than r²SCAN's, as it was by 1.5 to 2 eV in our tests of three dioxides.", "r²SCAN+U+rVV10 can choose the wrong magnetic order, or give one to a crystal that really has none."], "caution": "Some of these results are doubtful; see the notes after them.", "structure": {"cell": {"a": 8.479, "b": 9.606, "c": 6.875, "beta": 106.13}, "sites": [["Cs", "2a", 0, 0, 0], ["Cu", "2b", 0, 0.189, 0.5], ["Pu", "2b", 0, 0.5283, 0.5], ["Cl", "4c", 0.0845, 0.3285, 0.7765], ["Cl", "4c", 0.1152, 0.698, 0.7908], ["Cl", "4c", 0.2016, 0.0171, 0.5396]], "relaxed_in": "r²SCAN+U+rVV10 (U = 3 eV on Cu)", "starting_structure": "a calculated one from the Alexandria database"}, "values": {"sites": {"Cs": {"Vzz_1e21_V_per_m2": 2.29, "asymmetry": 0.99, "isotope": "133Cs", "quadrupole_coupling_size_MHz": 0.19, "highest_NQR_line_MHz": 0.036}, "Cu": {"Vzz_1e21_V_per_m2": 1.62, "asymmetry": 0.42, "Vzz_axis": "at 57° to its shortest bond (to Cl)", "isotope": "63Cu", "quadrupole_coupling_size_MHz": 8.62, "highest_NQR_line_MHz": 4.44}, "Pu": {"Vzz_1e21_V_per_m2": null}, "Cl1": {"Vzz_1e21_V_per_m2": -7.49, "asymmetry": 0.51, "isotope": "35Cl", "quadrupole_coupling_size_MHz": 14.8, "highest_NQR_line_MHz": 7.7}, "Cl2": {"Vzz_1e21_V_per_m2": 5.53, "asymmetry": 0.44, "isotope": "35Cl", "quadrupole_coupling_size_MHz": 10.9, "highest_NQR_line_MHz": 5.64}, "Cl3": {"Vzz_1e21_V_per_m2": 7.85, "asymmetry": 0.35, "isotope": "35Cl", "quadrupole_coupling_size_MHz": 15.5, "highest_NQR_line_MHz": 7.92}}}, "ground_state": {"method": "r²SCAN+U+rVV10", "program": "dft", "energy_above_hull_meV_per_atom": 33, "magnetic_order": "ferromagnetic", "kind_of_order_is_decided_in_this_method": false}, "notes_on_the_results": {"notes": ["In 10²¹ V/m², Vzz comes out as −29.5 (asymmetry 0.02) at Pu. That isn't given as a value, since the f shell may be partly filled, and this calculation can't be relied on for which of its orbitals are filled.", "By Löwdin's projections, Cu's d orbitals hold 9.83 electrons, and dxy + dx²−y² − (dxz + dyz)/2 − dz² is −0.03, with z along the axis of Vzz. These counts move charge from anions to cations, so they compare only between sites with like neighbours, and to about 0.03 electron. A positive imbalance makes Vzz more positive, but uneven p orbitals, which aren't counted, often outweigh it.", "Where the asymmetry is near 1, Vzz's sign and axis say little.", "The remaining notes are on the crystal's structure and ground state.", "The crystal's relaxation moved far from the starting structure.", "The crystal's relaxation began in space group P312 with 9 atoms in the primitive cell, and didn't keep that symmetry.", "The ground state's moments on plutonium are the spins alone, without the orbital moments that spin–orbit coupling brings. The real moments on plutonium, and their order, may be quite different, or they may vanish.", "The magnetic order is undecided, since the lowest states are too close to rank with confidence."]}, "run_times": {"this_property": ["r²SCAN+U+rVV10 single point with electric field gradients (9 atoms, 144 k-points, spin-polarised): 69 s on 16 vCPUs (Intel Xeon).", "r²SCAN+U+rVV10 single point (9 atoms, 144 k-points, spin-polarised): 66 s on 16 vCPUs (Intel Xeon).", "Together these used 36 vCPU-minutes."]}}